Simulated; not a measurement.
{"formula": "Al2O3", "space_group": "Pna2_1", "property": "point defect", "of": {"defect": "Be on Al's site", "site": ["Al", "4a", 0.177, 0.3476, 0.2007]}, "method": {"name": "HSE06 supercell at one k-point, with the atoms held where r²SCAN left them after a search in PBEsol, and corrected for its size", "program": "VASP 6.6.1, with our DFT code for the band gap and the permittivities, and pydefect 0.10.1 for the correction", "known_error": "Only two deep acceptors' levels were checked, which were 0.06 and 0.13 eV deeper than measured; it binds localised holes less deeply than our study in r²SCAN, by up to 2 eV in the widest gaps."}, "notes": ["Only the nearest neighbours are listed, so longer bonds may be left out.", "The remaining notes are on the crystal's structure and ground state.", "A real form can lie above another if it is made at high pressure or temperature. DFT can also misrank two forms, as r²SCAN puts rutile above anatase, and hcp Co above bcc.", "The gap in r²SCAN is typically 20 to 30% too narrow, by our tests."], "caution": "Some of these results are doubtful; see the notes after them.", "values": {"host_band_gap_eV": 7.0, "stable_charges": [0, -1], "further_charges_may_be_stable": true, "transition_levels": [{"charges": "0/-1", "above_valence_band_eV": 0.78, "below_conduction_band_eV": 6.21}]}, "structure": {"cell": {"a": 4.837, "b": 8.312, "c": 8.937}, "sites": [["Al", "4a", 0.1732, 0.0305, 0], ["Al", "4a", 0.1837, 0.66, 0.0098], ["Al", "4a", 0.1861, 0.346, 0.7881], ["Al", "4a", 0.177, 0.3476, 0.2007], ["O", "4a", 0.0204, 0.8243, 0.1288], ["O", "4a", 0.0216, 0.4881, 0.6353], ["O", "4a", 0.0186, 0.1685, 0.1411], ["O", "4a", 0.1567, 0.6686, 0.3742], ["O", "4a", 0.157, 0.999, 0.4054], ["O", "4a", 0.1567, 0.3388, 0.3997]], "relaxed_in": "r²SCAN", "starting_structure": "a measured one from the Crystallography Open Database"}, "ground_state": {"method": "r²SCAN", "program": "our DFT code", "energy_above_hull_meV_per_atom": 25, "magnetic_order": "none"}, "notes_on_the_results": {"notes": ["Charges from +1 to −1 were calculated, in a supercell of 80 atoms whose images lie 9.6 Å apart. There, at one mean-value k-point, away from Γ, VASP relaxed nine defect structures with PBEsol, and then, with r²SCAN, the best at each charge that the defect held. A relaxation stops, often at its first step in the second functional, once it is predicted to gain under 4 meV more in the first or 8 meV in the second, and that gain is counted. One that runs out of steps may have up to 50 meV left. The size correction (after Kumagai and Oba) uses a static permittivity of 11.0 to 11.5 by axis. Of three sites it is on the one that is lowest at a charge of −1, by 1.00 and 1.01 eV in PBEsol. Its other charges were started only there, and on another site its levels may differ. Of the four sites that Al has, only three were calculated.", "VASP then ran HSE06 on three of the defect's structures and on the perfect cell, with the atoms held. Those are the states that were stable in r²SCAN or might become so, and the hybrid hasn't tested any other charge. The valence-band top is the perfect cell's highest level, moved by r²SCAN's step from its k-point to the true top, and the gap of 7.0 eV is HSE06's by our DFT code.", "As the Fermi level rises through the gap, the defect's charge goes from 0 to −1. (0/−1) lies 0.78 eV above the valence-band top and 6.21 eV below the conduction-band bottom. No positive state was found to be stable in the gap (but no starting structure put a second hole into the first one's distortion).", "Counting from the valence-band top, the study from r²SCAN's energies, in the same gap, has (0/−1) at 1.63 eV. That study's energy at a charge of 0 isn't plain r²SCAN's, whose self-interaction tends to spread a carrier. The trapped hole's energy is taken from its orbital, as calculated in the same structure without that carrier.", "At a charge of −1, it has 4 O at 1.64 to 1.73 Å, where Al had 4 O at 1.74 to 1.78 Å. At a charge of 0, with one unpaired electron and 67% of the atoms' spin on one O, it has 4 O at 1.61 to 1.77 Å, where Al had 4 O at 1.74 to 1.78 Å.", "With self-interaction taken out, the study in r²SCAN traps a hole 1.63 eV from the valence-band top, at a charge of 0. Methods can differ by half an eV or more on such a carrier, even on one structure.", "HSE06 often makes so wide a gap too narrow, by a few tenths of an eV or, in the widest, by over 2 eV, so levels may lie further from one edge or both than is given, and one just inside the true gap may be missed.", "The remaining notes are on the crystal's structure and ground state.", "The crystal lies 25 meV per atom above another structure of this formula, a measured one (COD 2300448) in space group R-3c."]}, "run_times": {"this_property": ["Our DFT code, r²SCAN single point (40 atoms, 24 k-points): 17 s on 4 vCPUs (AMD EPYC).", "Our DFT code, HSE06 single point (40 atoms, 16 k-points): 67 s on 16 vCPUs (AMD EPYC).", "Our DFT code, r²SCAN single point with band energies (40 atoms, 54 k-points, bands at 4 k-points): 10 s on 16 vCPUs (AMD EPYC).", "Our DFT code, r²SCAN DFPT Γ-point phonons, permittivity and Born charges with their ground state (40 atoms, 24 k-points, further k-points of its own for the field's response): 94 s on 16 vCPUs (AMD EPYC).", "pydefect, finite-size charge corrections, 18 runs: 1 to 3 s each on 4 vCPUs, summing to 36 s.", "Its runs, timed or not, include those on the perfect crystal, and the semilocal search for the defect's structures."]}}